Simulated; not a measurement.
{"formula": "K2AgSnBr6", "space_group": "I4/m", "property": "electric field gradients and quadrupole couplings", "method": {"name": "r²SCAN+rVV10", "program": "dft", "known_error": "In our tests on 74 crystals, 83 quadrupole couplings of various elements lay typically 10% from the measured ones, and within 25% four times in five, though small ones can be far off."}, "notes": ["The gradients are for atoms at rest. Vzz is the tensor's principal value of largest size. A coupling is the size of eQVzz/h, for the isotope's tabulated quadrupole moment Q (Stone, IAEA, INDC(NDS)-0833, 2021). A site's number counts its element's sites in the structure's order.", "Spin–orbit coupling is left out, which can move the gradients at and beside Sn. In our tests it moved some heavy elements' by next to nothing, and Bi's in Bi₂Se₃ by over half."], "caution": "Some of these results are doubtful; see the notes after them.", "values": {"sites": {"K": {"Vzz_1e21_V_per_m2": -1.09, "asymmetry": 0.0, "isotope": "39K", "quadrupole_coupling_size_MHz": 1.58, "highest_NQR_line_MHz": 0.792}, "Ag": {"Vzz_1e21_V_per_m2": 1.66, "asymmetry": 0.0}, "Sn": {"Vzz_1e21_V_per_m2": null}, "Br1": {"Vzz_1e21_V_per_m2": 30.7, "asymmetry": 0.0, "Vzz_axis": "along c (along its bonds to Ag and Sn)", "isotope": "79Br", "quadrupole_coupling_size_MHz": 229, "highest_NQR_line_MHz": 115}, "Br2": {"Vzz_1e21_V_per_m2": 30.5, "asymmetry": 0.04, "Vzz_axis": "at right angles to c (towards a neighbouring Sn)", "isotope": "79Br", "quadrupole_coupling_size_MHz": 227, "highest_NQR_line_MHz": 114}}}, "structure": {"cell": {"a": 7.559, "c": 11.11}, "sites": [["K", "4d", 0, 0.5, 0.25], ["Ag", "2a", 0, 0, 0], ["Sn", "2b", 0, 0, 0.5], ["Br", "4e", 0, 0, 0.251], ["Br", "8h", 0.1857, 0.3126, 0]], "relaxed_in": "r²SCAN+rVV10", "starting_structure": "a calculated one from the Open Quantum Materials Database"}, "ground_state": {"method": "r²SCAN+rVV10", "program": "dft", "energy_above_hull_meV_per_atom": 37, "magnetic_order": "none"}, "notes_on_the_results": {"notes": ["In 10²¹ V/m², Vzz comes out as −0.01 (asymmetry 0.00) at Sn. That isn't given as a value, since it changes much with the k-points.", "By Löwdin's projections, Br1's p orbital along the axis of Vzz holds 1.63 electrons, and the two across it 1.94 each on average; Br2's p orbital along the axis of Vzz holds 1.64 electrons, and the two across it 1.93 each on average. These counts move charge from anions to cations, so they compare only between sites with like neighbours, and to about 0.03 electron. In our tests such counts followed large changes of a gradient, but not always those of about 10%.", "At K and Ag, a coarser mesh of k-points may change the gradient by up to a quarter, or by 0.04 × 10²¹ V/m² where it is small.", "The remaining notes are on the crystal's structure and ground state.", "In our runs, under 1% of the halogen-rich crystals that began from a measured structure were metals without moments. So the real crystal may distort, split its valences or take moments, and have a gap, though HSE06 seldom opened one in such a metal's own structure."]}, "run_times": {"this_property": ["r²SCAN+rVV10 single point with electric field gradients, 2 runs (10 atoms): 12 s (576 k-points) and 24 s (11×11×11 k-mesh) on 16 vCPUs (Intel Xeon).", "r²SCAN+rVV10 single point (10 atoms, 300 k-points): 11 s on 16 vCPUs (Intel Xeon).", "Together these used 13 vCPU-minutes."]}}